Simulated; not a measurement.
{"step": "Si(CH3)3(N(C(CH3)(NCH3))(CH3))* → Si(CH3)2(N(C(CH3)(NCH3))(CH3))* + CH3*", "face": "Ni(111)", "about": "Part of a network of reactions for the thermal atomic layer deposition of Ni on itself. The slab was cut from the crystal at rev-vdW-DF2's lattice (a = 3.497 Å), and is 6.1 Å thick, with its lowest 50% of atoms held. It's a magnet in rev-vdW-DF2, with up to 0.7 μB on an atom, and the learned potentials that proposed its structures take no spin. In rev-vdW-DF2's tests of this slab with Cl, CO and an adatom, a finer k-mesh than the energies' moved an energy of adsorption by up to 0.01 eV (0.8%), a wider cell (where the site was the same) by 0.007 eV (0.4%), and more held layers by 0.01 eV (0.6%), where the percentages are of those energies' mean size. r²SCAN+rVV10 makes the clean slab a stronger magnet than rev-vdW-DF2 does (0.81 μB an atom against 0.65), and can stand apart on it: counted from CH₄ and H₂, it puts a C atom 0.48 eV higher, against at most 0.13 on the pure metals without spin.", "method": "Plane-wave PAW DFT in our DFT code. rev-vdW-DF2 made the structures and vibrations, from starts that learned potentials proposed, and r²SCAN+rVV10, optB88-vdW and RPBE are single points on those structures. optB88-vdW is close kin to rev-vdW-DF2, so their agreement shows little, and RPBE has no dispersion, so it binds large fragments too weakly. A star marks what is adsorbed. Each fragment is alone in its cell on a clean face, where a film that grows is crowded and rough. Energies are electronic, with no zero-point energy unless they say so. The slab is Ni100, with its lowest 50 atoms held, in a cell of 1.32 nm² by 25 Å, with a dipole correction. Its k-mesh is 2×2 shifted for structures and 2×2 shifted for energies, which are extrapolated from a Gaussian smearing of 0.2 eV. Each energy had a search for lower electronic states. rev-vdW-DF2's also tested for a magnet, and the other methods have spin only where it found one. Wavenumbers are with the slab held still, so by the reduced mass the stretch of a bond to one of its atoms is too low, by up to about half where that atom is much the lighter. Reactants and products are each at their lowest found, and apart, from runs that aren't among those timed here. For a metal complex that any cycle doses, a whole silane, H2, O2, O3 and N2O, that is only among the forms in which it lands from the gas. Free molecules and solids were relaxed in rev-vdW-DF2 too, in cells and meshes of their own, and each method has one cutoff for them and the slab. Atoms count as bonded within 1.22 times the sum of their covalent radii plus 0.1 Å, and hollows of different stacking aren't told apart.", "search": "The learned potential PET-MAD began 18 scans and 40 guesses with the bonds half made, and refined the lowest, which it also tried at 24 other places. Another learned potential climbed from 32 copies of the lowest tops. DFT tried 4 of the lowest paths, and a lower one may exist. Moves between sites and conformers are taken to be faster than the step. One calculator jumped between all these structures, which is the likely cause of any warning on its trajectory's energy.", "known_errors": ["Against 15 barriers of small molecules on Ru, Rh, Ir and NiAl, derived from measurements (three are those of functionals that match molecular beams, one of them RPBE), the mean absolute error was 0.41 eV (46% of the mean size) in rev-vdW-DF2, 0.50 (55%) in r²SCAN+rVV10, 0.35 (39%) in optB88-vdW and 0.16 (18%) in RPBE. On average rev-vdW-DF2 put the 7 from the gas 0.56 eV (77%) too low, the 5 splittings on the surface 0.29 eV (31%) too low and the 3 recombinations 0.28 eV (22%) too high. In rev-vdW-DF2, 29 differences between them of over 0.2 eV (0.87 on average) were 58% off, and 86% had the right sign. So rev-vdW-DF2 missed our pass mark (0.2 eV and 25%, with differences under 50% off and 85% right in sign). RPBE met it. Trends between faces are barely tested. No measured case had a halogen, a precursor or a large ligand, or was on Mo or a silicide.", "A random 162 steps were searched again on PET-MAD alone, about three times as hard and from another seed. In rev-vdW-DF2 its top was over 0.1 eV lower (about 14% of a typical barrier) in 24, and that much higher in 11. Only 10 of the lower ones were converged saddles that lead to the products, and those were at most 0.5 eV lower.", "As a test of the program alone, VASP made r²SCAN+rVV10 single points on the same structures for 1099 steps of smaller fragments without spin. Its barriers differed from our DFT code's by a mean 0.004 eV (0.6% of their mean size), and by at most 0.03."], "outcome": "The top is a saddle that was converged on DFT's forces, with a negative curvature along its mode. DFT relaxations from its two sides gave the structures before and after it. Those could stop at 0.05 eV/Å, so either may be a shelf and no true minimum.", "top_above_the_reactants_eV": {"rev-vdW-DF2": 0.8, "r²SCAN+rVV10": 0.88, "optB88-vdW": 0.91, "RPBE": 1.07, "range": "0.27 eV, 30% of their mean size (0.11 eV without RPBE)"}, "top_above_the_free_molecule_eV": {"rev-vdW-DF2": -0.68, "r²SCAN+rVV10": -0.99, "optB88-vdW": -0.64, "RPBE": 2.15, "range": "3.14 eV, 282% of their mean size (0.35 eV without RPBE)", "signs": "differ, but only by RPBE's"}, "reaction_energy_eV": {"rev-vdW-DF2": -0.81, "r²SCAN+rVV10": -0.78, "optB88-vdW": -0.7, "RPBE": -0.79, "range": "0.11 eV, 14% of their mean size (0.11 eV without RPBE)", "signs": "agree"}, "rates": {"about": "By transition-state theory, at kT/h over the highest in free energy of the top and the two sides, with no tunnelling, diffusion or count of equivalent paths. Where two fragments meet, a constant is per site, and is to be multiplied by both coverages. The adsorbate's atoms vibrate harmonically on a rigid slab, with imaginary modes and those under 50 cm⁻¹ raised to that, which understates the entropy of what is loosely bound.", "°C": [200, 300, 400], "forward": {"rev-vdW-DF2_zero_point_change_to_the_top_eV": -0.04, "rev-vdW-DF2_prefactor_over_the_top_at_300_°C_per_s": "2.1e+12", "log10_rate_constant_per_s": {"rev-vdW-DF2": [4.1, 5.6, 6.6], "r²SCAN+rVV10": [3.3, 4.9, 6.0], "optB88-vdW": [3.0, 4.6, 5.8], "RPBE": [1.3, 3.2, 4.6], "range": [2.8, 2.4, 2.0], "range_without_RPBE": [1.1, 1.0, 0.8]}}, "backward": {"rev-vdW-DF2_zero_point_change_to_the_top_eV": 0.02, "rev-vdW-DF2_prefactor_over_the_top_at_300_°C_per_s": "7.5e+11", "log10_rate_constant_per_s": {"rev-vdW-DF2": [-5.5, -2.5, -0.4], "r²SCAN+rVV10": [-6.0, -2.9, -0.7], "optB88-vdW": [-5.5, -2.5, -0.3], "RPBE": [-8.1, -4.7, -2.2], "range": [2.6, 2.2, 1.9], "range_without_RPBE": [0.5, 0.4, 0.4]}}, "from_the_gas": {"about": "Of an ideal gas that is trapped at every collision, and then either leaves or takes this step, on 15 sites a nm².", "collisions_per_site_and_s_at_10_Pa": [6400.0, 5800.0, 5400.0], "log10_chance_per_collision": {"rev-vdW-DF2": [-2.0, -3.2, -4.1], "r²SCAN+rVV10": [0.0, -0.6, -1.8], "optB88-vdW": [-2.4, -3.6, -4.4], "RPBE": [-32.2, -28.2, -25.3], "range": [32.2, 27.6, 23.5], "range_without_RPBE": [2.4, 3.0, 2.6]}}}, "in_rev-vdW-DF2": {"apart": {"Si(CH3)3(N(C(CH3)(NCH3))(CH3))*": "N to 2 Ni; C to 1 Ni; N to 1 Ni", "CH3*": "C to 3 Ni", "Si(CH3)2(N(C(CH3)(NCH3))(CH3))*": "N to 1 Ni (×2); Si to 3 Ni"}, "along_the_path": {"before": {"eV_against_the_top_on_the_structures_mesh": -0.71, "parting_Si16–C21_Å": 1.86, "bonded": "N to 2 Ni; C to 1 Ni; N to 1 Ni"}, "top": {"eV_against_the_top_on_the_structures_mesh": 0.0, "parting_Si16–C21_Å": 2.0, "bonded": "N to 2 Ni; C to 1 Ni (×2); N to 1 Ni; Si to 1 Ni"}, "after": {"eV_against_the_top_on_the_structures_mesh": -0.71, "parting_Si16–C21_Å": 2.81, "bonded": "N to 2 Ni; C to 1 Ni; N to 1 Ni; Si to 2 Ni; C to 2 Ni; H to 1 Ni"}}, "at_the_top": {"bonds_to_the_slab_Å": {"N5–Ni(s)": [1.95, 2.13], "C6–Ni(s)": [2.06], "N11–Ni(s)": [1.99], "Si16–Ni(s)": [2.48], "C21–Ni(s)": [2.21]}, "own_bonds_Å": {"C1–N5": 1.48, "N5–C6": 1.38, "C6–C7": 1.51, "C6–N11": 1.44, "N11–C12": 1.48, "N11–Si16": 1.91, "Si16–C17": 1.89, "Si16–C21": 2.0, "Si16–C25": 1.91}, "bader_charge_e": -0.2, "bader_charges_e": {"C1": 0.28, "N5": -1.04, "C6": 0.66, "C7": 0.02, "N11": -1.26, "C12": 0.28, "Si16": 2.54, "C17": -0.71, "C21": -0.66, "C25": -0.65}, "work_function_eV": {"clean": 5.34, "with_it": 3.93}, "d_band_centre_of_the_bonded_atoms_when_clean_eV": -1.46, "moment_of_the_cell_μB": {"clean": 64.57, "with_it": 63.13}, "largest_move_of_a_slab_atom_Å": 0.33, "wavenumbers_cm-1": "141i 68 78 92 109 135 161 170 191 198 211 222 231 243 249 254 260 270 276 318 324 352 360 423 428 452 489 534 557 591 619 660 688 736 746 779 803 811 898 987 993 1056 1063 1079 1087 1119 1153 1201 1234 1250 1302 1313 1350 1356 1384 1386 1391 1393 1404 1410 1414 1420 1424 1429 1434 1449 2579 2864 2875 2893 2909 2913 2938 2943 2953 2965 3003 3005 3006 3015 3020 3024 3033 3051", "structure_Å": "C1 0.00 0.00 2.59; H2 -0.11 -1.08 2.41; H3 1.04 0.29 2.33; H4 -0.16 0.21 3.66; N5 -1.01 0.70 1.77; C6 -1.31 2.00 2.12; C7 -0.43 2.74 3.09; H8 -0.51 3.82 2.96; H9 0.62 2.47 2.93; H10 -0.69 2.50 4.14; N11 -2.71 2.33 2.06; C12 -3.04 3.63 2.67; H13 -2.39 4.43 2.26; H14 -2.94 3.60 3.77; H15 -4.08 3.90 2.41; Si16 -3.91 0.94 2.58; C17 -5.47 1.89 3.09; H18 -5.85 2.60 2.34; H19 -6.29 1.17 3.26; H20 -5.30 2.44 4.03; C21 -4.55 -0.94 2.33; H22 -5.15 -0.83 3.26; H23 -5.34 -1.37 1.66; H24 -3.76 -1.68 2.51; C25 -3.04 0.48 4.21; H26 -3.80 0.11 4.92; H27 -2.29 -0.31 4.09; H28 -2.56 1.35 4.68; Ni(s) -1.76 -0.11 0.16; Ni(s) -0.54 2.07 0.20; Ni(s) -3.07 2.16 0.11; Ni(s) -4.27 -0.04 0.33"}}, "notes": ["Si(CH3)3(N(C(CH3)(NCH3))(CH3))* is taken as it lands from the gas, with no full bond from its Si to the slab. A form with one may be much lower, and may be the one in which it lands on another face.", "Whatever has over nine atoms other than H is in a wider cell than the rest. Each energy is taken against its own cell's clean slab.", "In RPBE the reactant lies above the free molecule at this structure, so that method's rates here mean little."], "run_times": ["a search for a fragment's poses with the learned potential PET-MAD (128 atoms): 3,317 s on 16 vCPUs (Intel Xeon).", "a search for a step's saddles with the learned potential PET-MAD (128 atoms): 2,983 s on 16 vCPUs (Intel Xeon).", "rev-vdW-DF2 search for a saddle and its ends in our DFT code, with the learned potential PET-MAD choosing the steps, 2 runs (128 atoms): 1,734 to 3,543 s each on 16 vCPUs (AMD EPYC).", "rev-vdW-DF2 relaxation of a slab in our DFT code (100 atoms): 535 s on 16 vCPUs (Intel Xeon).", "rev-vdW-DF2 single point on a slab in our DFT code, with a search for lower electronic states, 3 runs (100 to 128 atoms): 339 to 577 s each on 16 vCPUs (AMD EPYC, Intel Xeon).", "r²SCAN+rVV10 single point on a slab in our DFT code, with a search for lower electronic states, 2 runs (100 to 128 atoms): 729 to 732 s each on 16 vCPUs (AMD EPYC, Intel Xeon).", "optB88-vdW single point on a slab in our DFT code, with a search for lower electronic states, 2 runs (100 to 128 atoms): 402 to 526 s each on 16 vCPUs (AMD EPYC, Intel Xeon).", "RPBE single point on a slab in our DFT code, with a search for lower electronic states, 2 runs (100 to 128 atoms): 327 to 389 s each on 16 vCPUs (Intel Xeon).", "searches for saddles and their ends with a learned potential, and not DFT (128 atoms): 35 s on one shared H100.", "rev-vdW-DF2 force constants of an adsorbate by finite differences in our DFT code, 5 runs (128 atoms): 1,847 to 3,352 s each on 16 vCPUs (AMD EPYC, Intel Xeon)."]}